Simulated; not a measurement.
{"formula": "Na3FeIn2O6", "space_group": "C2/m", "property": "Bader charges", "method": {"name": "r²SCAN+U (U = 2.5 eV on Fe), with Bader's analysis of the density", "program": "our DFT code", "known_error": "In our tests on over 100 crystals, our DFT code's and VASP's mean charges of an element differed by 0.01 e in the median, and by about 0.3 e at most, in perchlorates, where our DFT code's match a calculation with all the electrons."}, "notes": ["A Bader charge is not an oxidation state: in a salt it's usually smaller, and in an alloy it also counts how the atoms share the space.", "Our own script averages the atoms' charges, and gives any maximum of the density on a bond between two like atoms of a non-metal or metalloid to those atoms.", "The remaining notes are on the crystal's structure and ground state.", "In our tests on oxides, the gap in r²SCAN with a U missed measured ones by 0.5 eV on average, and was about as often too wide as too narrow.", "r²SCAN+U can choose the wrong magnetic order, or give one to a crystal that really has none."], "values": {"mean_charges_e": {"Na": 0.87, "Fe": 1.89, "In": 1.88, "O": -1.37}, "mean_basin_volumes_Å3": {"Na": 7.9, "Fe": 8.0, "In": 11.7, "O": 14.4}}, "structure": {"cell": {"a": 5.499, "b": 9.527, "c": 5.71, "beta": 108.72}, "sites": [["Na", "2a", 0, 0, 0], ["Na", "4g", 0, 0.3357, 0], ["Fe", "2d", 0, 0.5, 0.5], ["In", "4h", 0, 0.1668, 0.5], ["O", "4i", 0.2516, 0, 0.7082], ["O", "8j", 0.2292, 0.3408, 0.7106]], "relaxed_in": "r²SCAN+U (U = 2.5 eV on Fe)", "starting_structure": "a calculated one from the Alexandria database"}, "ground_state": {"method": "r²SCAN+U", "program": "our DFT code", "energy_above_hull_meV_per_atom": 18, "magnetic_order": "antiferromagnetic"}, "run_times": {"this_property": ["Our DFT code, r²SCAN+U single point with Bader charges (24 atoms, 144 k-points, spin-polarised): 99 s on 16 vCPUs (Intel Xeon)."]}}